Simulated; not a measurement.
{"material": "amorphous Sb₃₆Ge₃₀Te₃₄", "nominal_atomic_percent": {"Ge": 30.0, "Sb": 36.0, "Te": 34.0}, "how_its_cells_were_made": "A learned potential (a NEP) cooled 6 melts of about 100 atoms (starting temperature 1200 K) at 0.7 K/ps, under 0.3 GPa, and another, PET-MAD, annealed them. VASP, in r²SCAN+rVV10 without spin, then relaxed each glass's atoms and volume at 0 K. The melts were cooled under a load, which was chosen to bring six trial glasses near their measured densities. So fast a quench leaves more disorder than a real glass has, and the composition may really crystallise or unmix.", "cell": "Number 6 of 6. One cell's values scatter about the glass's.", "atoms_in_the_cell": {"Ge": 30, "Sb": 36, "Te": 34}, "structure": {"method": "A learned potential's quench, last relaxed in r²SCAN+rVV10 by our DFT code.", "cubic_cell_side_angstrom": 14.619, "positions_angstrom": {"Ge": [[12.09, 5.24, 0.42], [1.52, 7.25, 5.27], [4.05, 2.27, 0.96], [13.48, 4.57, 4.45], [5.29, 2.44, 7.01], [1.65, 8.23, 11.15], [12.88, 3.88, 11.9], [3.2, 7.96, 3.58], [4.99, 1.0, 4.86], [14.31, 5.03, 8.32], [5.0, 7.25, 12.52], [3.66, 11.46, 6.11], [5.62, 10.03, 0.39], [8.32, 6.51, 7.87], [2.03, 9.01, 8.84], [13.98, 8.54, 5.61], [6.5, 9.57, 2.63], [12.69, 1.34, 9.43], [4.26, 10.0, 8.05], [10.56, 1.77, 0.57], [13.66, 0.43, 4.06], [14.06, 7.98, 12.27], [13.53, 2.36, 5.61], [11.68, 4.81, 2.8], [4.25, 13.84, 6.49], [11.28, 11.79, 8.4], [1.14, 5.25, 3.94], [0.96, 13.68, 4.88], [4.53, 1.25, 11.17], [3.85, 8.43, 14.36]], "Sb": [[10.56, 2.45, 3.14], [8.56, 13.47, 2.75], [2.49, 3.0, 4.22], [1.25, 11.03, 5.07], [8.96, 7.53, 1.33], [0.6, 1.77, 2.27], [12.89, 10.04, 10.88], [5.71, 11.4, 4.37], [4.5, 12.44, 0.16], [12.19, 11.48, 4.91], [5.79, 7.23, 3.82], [6.37, 12.69, 12.56], [5.64, 13.63, 2.56], [5.97, 8.59, 6.43], [12.13, 13.31, 2.64], [8.76, 7.54, 11.63], [7.79, 3.3, 3.22], [0.44, 9.64, 1.04], [1.28, 2.62, 6.8], [11.37, 13.5, 12.72], [9.03, 10.37, 2.21], [14.2, 12.39, 0.78], [9.69, 10.01, 4.97], [8.62, 0.33, 9.29], [4.34, 11.72, 10.59], [10.46, 6.96, 3.76], [8.61, 14.61, 0.07], [1.82, 14.47, 7.29], [7.19, 1.42, 11.61], [6.77, 4.1, 10.38], [2.02, 6.43, 1.66], [8.16, 12.24, 5.91], [2.67, 10.44, 2.65], [7.61, 10.67, 8.35], [5.58, 6.34, 8.16], [13.95, 12.6, 11.69]], "Te": [[3.8, 2.86, 9.17], [10.11, 3.99, 13.89], [13.14, 8.86, 3.03], [4.45, 5.01, 1.28], [7.75, 2.91, 7.83], [9.42, 5.19, 10.08], [2.05, 6.56, 7.77], [7.81, 10.47, 13.55], [5.77, 13.54, 8.63], [12.95, 6.3, 10.4], [9.37, 12.2, 10.33], [3.02, 6.0, 11.37], [10.91, 13.68, 6.43], [3.66, 2.94, 13.02], [12.82, 0.83, 14.27], [6.27, 8.46, 10.5], [4.93, 4.72, 5.79], [0.13, 2.32, 10.64], [7.03, 5.73, 13.23], [2.83, 13.94, 11.55], [11.72, 2.75, 7.46], [10.6, 1.67, 10.97], [13.4, 13.45, 8.98], [6.91, 2.21, 0.68], [11.73, 11.21, 14.39], [7.78, 0.97, 4.87], [9.75, 8.67, 8.38], [2.58, 10.17, 12.72], [14.31, 10.09, 8.36], [12.68, 6.22, 6.39], [14.38, 4.67, 13.99], [8.89, 5.34, 5.52], [2.04, 13.96, 2.43], [11.29, 7.63, 14.31]]}}, "density": {"method": "The volume that VASP's r²SCAN+rVV10 gave after the learned potential's quench.", "known_error": "It was about 4% under the measured density in 32 chalcogenide glasses and films.", "g_per_cm3": 5.79}, "thermal_conductivity": {"method": "Calculated by the harmonic theory of Allen and Feldman, in r²SCAN+rVV10 without spin, by our plane-wave PAW DFT code. That relaxed the cell's atoms again at its volume, to 0.003 eV/Å, and found its force constants by perturbation theory, at 300 eV and Γ. They were interpolated to 4×4×4 wavevectors. The long-ranged forces of the Born charges are left out in this cell, where the filled and empty levels at that k-point, which may be a defect's, lie within 0.5 eV, and the levels there are smeared by 0.05 eV. A mode's diffusivity sums its couplings to the others by the heat flux, and we gave that sum's delta function a Gaussian's standard deviation of 0.32 meV, which is four spacings of the lower half of the modes. The modes have Bose–Einstein statistics, and the structure is frozen at every temperature. Anharmonicity, the long free paths of sound waves, any electrons' heat and a film's interfaces are left out.", "known_error": "It usually reads low, and it failed its check on changes. For about 35 chalcogenide glasses and films at room temperature, it gave a median of about 0.75 of the measured value, and 0.6 to 1.15 for eight in ten. Most bulk selenides read about 0.7, as did Ge₂Sb₂Te₅, the best-measured film, while one laboratory's films and two Te-rich glasses mostly read high. It followed the changes among bulk Ge–Ga–Se glasses, but among like tellurides it did worse than assuming none. Other temperatures are unchecked, and many such glasses soften or crystallise below 600 K.", "at_300_k_w_per_m_k": 0.154, "along_x_y_and_z_at_300_k_w_per_m_k": [0.125, 0.181, 0.157], "by_temperature_w_per_m_k": {"100 K": 0.145, "150 K": 0.151, "200 K": 0.153, "250 K": 0.154, "300 K": 0.154, "400 K": 0.155, "500 K": 0.155, "600 K": 0.155}}, "run_times": ["r²SCAN+rVV10 relaxation, perturbation theory and Allen–Feldman sums in our DFT code (100 atoms): 1,063 s on 16 vCPUs (AMD EPYC)."]}